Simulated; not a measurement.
{"formula": "FrNiI3", "space_group": "P6_3/mmc", "property": "magnetic ground state among collinear orders", "method": {"name": "r²SCAN+U+rVV10 (U = 2.4 eV on Ni)", "program": "dft", "known_error": "On oxides and halides with a U in our tests, it told rightly whether a magnet has a net moment or is an antiferromagnet in 158 of 184, missed measured ordered moments by 0.3 μB on average, and gave an order to 10 of 11 that really have none."}, "notes": ["The moments are spins alone, and a site's is that within a sphere whose radius is about 0.4 of its atom's shortest bond.", "The values with spin–orbit coupling rest on a further run, with no atom moved and the spins started along c. All the others leave it out.", "Nearly all the compounds of Fr from which the hull is built are copies of like elements' compounds, so a missing competing phase is likelier than usual.", "In our tests on five chlorides and bromides, the gap in r²SCAN with a U was up to 1.5 eV too narrow.", "With spin–orbit coupling a gap in r²SCAN+U+rVV10 is usually too narrow, so it needn't be nearer the real one than the gap without."], "caution": "Some of these results are doubtful; see the notes after them.", "values": {"magnetic_order": "antiferromagnetic", "kind_of_order_is_decided_in_this_method": true, "net_moment_μB_per_formula_unit": 0.0, "site_moments_μB": {"Ni": [1.54, -1.54]}, "with_spin_orbit": {"sizes_of_spin_moments_μB": {"Ni": 1.54}}, "without_it_on_the_same_k_points": {"sizes_of_spin_moments_μB": {"Ni": 1.54}}, "list_of_orders": [{"order": "the ground state's order (spins opposed in all of the Ni–Ni pairs at 3.37 Å and 2/3 at 8.07 Å)", "energy_meV_per_magnetic_atom": -10.3}, {"order": "spins opposed in all of the Ni–Ni pairs at 3.37 Å and none at 8.07 Å", "energy_meV_per_magnetic_atom": -7.7}, {"order": "spins opposed in half of the Ni–Ni pairs at 3.37 Å and 2/3 at 8.07 Å", "energy_meV_per_magnetic_atom": -7.3}, {"order": "spins opposed in none of the Ni–Ni pairs at 3.37 Å and 2/3 at 8.07 Å", "energy_meV_per_magnetic_atom": -4.8}, {"order": "parallel spins", "energy_meV_per_magnetic_atom": 0}]}, "structure": {"cell": {"a": 8.059, "c": 6.717}, "sites": [["Fr", "2c", "1/3", "2/3", 0.25], ["Ni", "2a", 0, 0, 0], ["I", "6h", 0.8413, 0.6826, 0.25]], "relaxed_in": "r²SCAN+U+rVV10 (U = 2.4 eV on Ni)", "starting_structure": "a guess, made by putting other elements into another crystal's structure, with its cell estimated from like compounds, by learned potentials and a fit to DFT's volumes"}, "ground_state": {"method": "r²SCAN+U+rVV10", "program": "dft", "energy_above_hull_meV_per_atom": 0}, "notes_on_the_results": {"notes": ["By their coarse meshes of k-points, the list's energies can be several meV off.", "Spins are opposed in all of the Ni–Ni pairs at 3.36 Å. The spins form alternating (102) layers, 3.0 Å apart.", "This is the lowest state found from seven collinear starts. The list's distances and energies, per Ni, are from rougher runs with fewer k-points, on the structure relaxed from parallel spins. With the two compared states relaxed and with the full k-points, this state lies 10.6 meV per Ni below parallel spins. The list leaves out further states, from −3.5 up.", "The ground state's band edges weren't searched for again with spin–orbit coupling, so its gap with that may be too wide."]}}